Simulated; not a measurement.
{"formula": "In2BP3O12", "space_group": "P6_3/m", "property": "surface energy and band edges", "of": {"face": "(0 0 0 1)", "termination": "In, with 3 O at 1.02 Å beneath it as cut"}, "method": {"name": "r²SCAN on a slab", "program": "dft"}, "notes": ["The cut isn't flat, but goes round some atoms.", "The cut breaks 10.3 In–O (2.22 Å) bonds per nm², for the two new faces together.", "The slab is bare and stoichiometric. A learned potential (PET-OMat) chose its cut and starting positions, from which r²SCAN relaxed it, with its middle held.", "The remaining notes are on the crystal's structure and ground state.", "The gap in r²SCAN is typically 20 to 30% too narrow, by our tests."], "caution": "Some of these results are doubtful; see the notes after them.", "structure": {"cell": {"a": 8.205, "c": 7.8}, "sites": [["In", "4f", "1/3", "2/3", 0.0447], ["B", "2a", 0, 0, 0.25], ["P", "6h", 0.3501, 0.0417, 0.25], ["O", "6h", 0.0612, 0.1878, 0.25], ["O", "6h", 0.1244, 0.5131, 0.25], ["O", "12i", 0.1542, 0.735, 0.5866]], "relaxed_in": "r²SCAN", "starting_structure": "a measured one from the Crystallography Open Database", "slab": {"atoms": 108, "thickness_A": 23.4, "surface_cell": {"a": 8.21, "b": 8.21, "gamma": 120.0}}}, "values": {"surface_energy_J_per_m2": null, "ionisation_energy_eV": null, "electron_affinity_eV": null}, "ground_state": {"method": "r²SCAN", "program": "dft", "energy_above_hull_meV_per_atom": 11, "magnetic_order": "none"}, "notes_on_the_results": {"notes": ["More than 3.5 Å below the face, neighbouring atoms move 0.5 Å against each other as the slab relaxes, so it may no longer be a piece of this crystal. So its figures are unreliable, and none is given as a value."], "on_the_method": {"known_error": "None applies, since it gives no value."}}, "run_times": {"this_property": ["The learned potential PET-OMat, first guess at the structure, which DFT may not use (36 atoms): 12 s on 4 vCPUs (Intel Xeon).", "The learned potential PET-OMat, screening and relaxations of candidate slabs, 4 runs: from 4.2 min (at most 128 atoms, 1 face) to 23 min (at most 200 atoms, 7 faces) on 16 vCPUs (AMD EPYC), summing to 42 min.", "r²SCAN relaxation in a fixed cell, 6 runs (cell with vacuum): from 17 s (72 atoms, 4 k-points, 8 steps) to 78 s (180 atoms, 2 k-points, 8 steps) on 16 vCPUs (AMD EPYC), summing to 4.8 min.", "r²SCAN single point, 8 runs (cell with vacuum): from 14 s (72 atoms, 9 k-points) to 1.8 min (180 atoms, 6 k-points) on 16 vCPUs (AMD EPYC), summing to 5.1 min.", "r²SCAN single point, 3 runs (36 atoms): from 19 s (36 k-points) to 38 s (48 k-points) on 4 vCPUs (AMD EPYC), summing to 80 s.", "r²SCAN single point with band energies, 3 runs (cell with vacuum): from 33 s (108 atoms, 9 k-points, bands at 8 k-points) to 4.0 min (180 atoms, 6 k-points, bands at 17 k-points) on 16 vCPUs (AMD EPYC), summing to 6.1 min.", "r²SCAN single point with band energies (36 atoms, 3×3×3 k-mesh, bands at 1 k-point): 15 s on 4 vCPUs (AMD EPYC).", "HSE06 single point (36 atoms, 3×3×3 k-mesh): 31 s on 16 vCPUs (AMD EPYC).", "HSE06 single point, 2 runs (cell with vacuum): 81 s (72 atoms, 4 k-points) and 1.8 min (108 atoms, 2 k-points) on 16 vCPUs (AMD EPYC).", "Together these used 17 vCPU-hours.", "These runs were for 3 cuts of its faces together."]}}